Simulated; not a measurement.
{"formula": "BaNiIr2", "space_group": "R3m", "property": "relaxed structure and formation energy", "method": {"name": "r²SCAN", "program": "dft", "known_error": "On magnetic metals in our tests, it missed measured formation enthalpies by 0.08 eV per atom and volumes by 2% on average. Its competing phases and elements may have used one too. Put on one zero, their energies agreed within 0.13 meV per atom in nine of ten, but about one magnetic run in fifty ended in another state."}, "notes": ["A learned potential took the relaxation's first steps, and DFT finished it. No distortion of lower symmetry was looked for, except any that an order of spins or orbitals brings, so the crystal may be unstable against one.", "The values with spin–orbit coupling rest on a further run, with no atom moved and the spins started along c. All the others leave it out.", "The hull is built from a list of measured and predicted phases of these elements, in the same method. Most of those were relaxed by a learned potential and then loosely by DFT, which in a few left the potential's cell as it was.", "In our tests the cohesive energies of 22 transition metals missed by 0.4 eV per atom on average, and a compound carries its elements' errors in proportion.", "The states at the Fermi level are averaged over about 0.1 eV.", "A label such as Ir1 counts that element's sites, in the structure's order.", "The formation energy is relative to bcc Ba, ferromagnetic fcc Ni and fcc Ir.", "Our list of phases has no other structure of this formula, so none was compared.", "The magnetic orders were compared without spin–orbit coupling, which is strong on Ir, and can change which is lowest.", "r²SCAN can give a metal moments that are too large, or that the real one lacks, and can choose the wrong order."], "caution": "Some of these results are doubtful; see the notes after them.", "structure": {"cell": {"a": 4.337, "c": 16.665}, "sites": [["Ba", "3a", 0, 0, 0], ["Ni", "3a", 0, 0, 0.1806], ["Ir", "3a", 0, 0, 0.4926], ["Ir", "3a", 0, 0, 0.8164]], "relaxed_in": "r²SCAN", "before_relaxation": {"source": "a calculated one from the Alexandria database", "space_group": "R3m", "cell": {"a": 4.371, "c": 16.817}, "sites": [["Ba", "3a", 0, 0, 0], ["Ni", "3a", 0, 0, 0.1805], ["Ir", "3a", 0, 0, 0.4922], ["Ir", "3a", 0, 0, 0.8155]]}}, "values": {"formation_energy_eV_per_atom": -0.206, "energy_above_hull_meV_per_atom": 65, "cohesive_energy_eV_per_atom": 5.44, "band_gap_eV": 0.0, "states_at_fermi_level_per_eV_per_atom": 0.65, "unenhanced_sommerfeld_coefficient_mJ_per_K2_per_mol_of_atoms": 1.53, "density_g_per_cm3": 10.65, "volume_Å3_per_atom": 22.62, "magnetic_order": "antiferromagnetic", "kind_of_order_is_decided_in_this_method": false, "net_moment_μB_per_formula_unit": 0.0, "formation_energy_with_spin_orbit_eV_per_atom": -0.211, "band_gap_with_spin_orbit_eV": 0.0, "states_at_fermi_level_with_spin_orbit_per_eV_per_atom": 0.59, "dimensions_of_bonding": 3, "is_polar": true, "nearest_neighbours_Å": {"Ir–Ir": 2.51, "Ni–Ir": 2.53, "Ba–Ni": 3.01}, "neighbours": {"Ba": "4 Ni (1 at 3.01 and 3 at 3.57 Å) and 10 Ir (1 at 3.06 and 9 at 3.53 to 3.83 Å)", "Ni": "6 Ir (3 at 2.53 and 3 at 2.56 Å) and 4 Ba (1 at 3.01 and 3 at 3.57 Å)", "Ir1": "3 Ir at 2.51 Å, 3 Ni at 2.53 Å and 6 Ba (3 at 3.65 and 3 at 3.83 Å)", "Ir2": "3 Ir at 2.51 Å, 3 Ni at 2.56 Å and 4 Ba (1 at 3.06 and 3 at 3.53 Å)"}, "lowest_mixture_of_other_formulas": [{"formula": "BaIr2", "space_group": "P4_332", "share_of_atoms": 0.75, "formation_energy_eV_per_atom": -0.362, "structure_is_by_analogy": true}, {"formula": "Ni", "share_of_atoms": 0.25}], "energy_above_that_mixture_meV_per_atom": 65}, "notes_on_the_results": {"notes": ["The relaxed crystal is itself among the listed phases, one from Alexandria.", "The magnetic order is undecided, since the lowest states are too close to rank with confidence."]}, "run_times": {"relaxation_and_ground_state": ["The learned potential PET-OMat, first guess at the structure, which DFT may not use (4 atoms): 11 s on 4 vCPUs (AMD EPYC).", "r²SCAN single point, 9 runs: from 7 s (4 atoms, 320 k-points, light settings) to 31 s (8 atoms, 160 k-points, spin-polarised, light settings) on 4 vCPUs (AMD EPYC), summing to 2.9 min.", "r²SCAN single point, 6 runs (spin-polarised): from 14 s (8 atoms, 256 k-points, light settings) to 28 s (16 atoms, 128 k-points, light settings) on 16 vCPUs (AMD EPYC), summing to 1.8 min.", "r²SCAN relaxation (4 atoms, 500 k-points, spin-polarised, 6 steps): 27 s on 4 vCPUs (AMD EPYC).", "r²SCAN relaxation, 2 runs (4 atoms, spin-polarised, 5 steps): 35 s (2,560 k-points) and 42 s (2,704 k-points) on 16 vCPUs (AMD EPYC).", "r²SCAN single point, 6 runs (spin-polarised, light settings): from 19 s (4 atoms, 320 k-points) to 38 s (8 atoms, 256 k-points) on 4 vCPUs (AMD EPYC), summing to 2.8 min.", "r²SCAN single point with band energies (8 atoms, 1,352 k-points, bands at 144 k-points, spin-polarised): 44 s on 16 vCPUs (AMD EPYC).", "r²SCAN single point with density of states (8 atoms, 98 k-points, 784-point k-mesh for the density of states, spin-polarised): 15 s on 16 vCPUs (AMD EPYC).", "r²SCAN+SOC single point with density of states (8 atoms, 98 k-points, 784-point k-mesh for the density of states): 75 s on 16 vCPUs (AMD EPYC).", "Together these used 1.8 vCPU-hours."]}}